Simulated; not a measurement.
{"series": "Fluorite oxides with 2 Sr on cation sites and 2 anion vacancies, in a cell of 32 formula units, as a (111) film at +2% strain", "what_changes": "the host", "about": "These values are gathered from the members' own records, and the series may have further members that aren't given here. A pair of members is compared in the methods that have both. The methods disagree on it if two put it in opposite orders, each by more than any stated margin, and it's otherwise too close to tell if one is within that margin. Signs are counted likewise. A percentage is null where the mean size is within the margin. Agreement between methods doesn't show that they're right.", "quantities": [{"quantity": "the monoclinic (P2₁/c) phase's energy over that of the polar phase in the film's named orientation, in meV per formula unit"}, {"quantity": "the tetragonal (P4₂/nmc) phase's energy over that of the polar phase in the film's named orientation, in meV per formula unit"}, {"quantity": "the best-oriented polar phase's energy over that of the polar phase in the film's named orientation, in meV per formula unit"}, {"quantity": "the polar phase's gap, in eV", "methods_and_checks": ["DFT, from structures that the learned potential PET-MAD proposed. Each semilocal functional has its own relaxations, and any other method is a single point on those of r²SCAN+rVV10. A film is a bulk cell, strained from its own composition's stress-free polar phase. The gap counts a defect's level. The nearest checks against measurements follow. The HSE06 gap, against a film of Hf0.5Zr0.5O2: 6% too high on 1 value (mark 10%). This met our marks."], "members": [{"member": "Hf0.5Zr0.5O2", "r²SCAN+rVV10": 4.01, "r²SCAN": 4.26, "PBEsol": 3.77, "LDA": 3.55}, {"member": "HfO2", "note": "Its own record lists a doubt. The cell that is listed as the polar phase is strongly distorted, and lies 26% of the way to the tetragonal phase.", "r²SCAN+rVV10": 4.41, "r²SCAN": 4.45, "PBEsol": 3.93, "LDA": 3.92}, {"member": "ZrO2", "note": "No value, as the polar phase relaxed to a structure nearer to the tetragonal phase."}], "agreement": {"margin": 0.03, "all methods": {"on_each_member's_sign": {"agree": 2, "disagree": 0}, "on_each_pair's_order": {"agree": 1, "disagree": 0}}, "r²SCAN against r²SCAN+rVV10": {"on_each_member's_sign": {"agree": 2, "disagree": 0}, "on_each_pair's_order": {"agree": 1, "disagree": 0}, "mean_difference": 0.145, "mean_absolute_difference_as_percent_of_the_mean_size": 3.4, "mean_absolute_difference_in_changes_between_members_as_percent_of_their_mean_size": 52.5}, "PBEsol against r²SCAN+rVV10": {"on_each_member's_sign": {"agree": 2, "disagree": 0}, "on_each_pair's_order": {"agree": 1, "disagree": 0}, "mean_difference": -0.36, "mean_absolute_difference_as_percent_of_the_mean_size": 8.6, "mean_absolute_difference_in_changes_between_members_as_percent_of_their_mean_size": 60.0}, "LDA against r²SCAN+rVV10": {"on_each_member's_sign": {"agree": 2, "disagree": 0}, "on_each_pair's_order": {"agree": 1, "disagree": 0}, "mean_difference": -0.475, "mean_absolute_difference_as_percent_of_the_mean_size": 11.3, "mean_absolute_difference_in_changes_between_members_as_percent_of_their_mean_size": 7.5}}}, {"quantity": "the barrier to uniform reversal across the cation planes, in meV per formula unit"}, {"quantity": "the barrier on the lowest free path found, in meV per formula unit"}, {"quantity": "the polarisation that reverses across the cation planes, in μC/cm²", "methods_and_checks": ["DFT, from structures that the learned potential PET-MAD proposed. Each semilocal functional has its own relaxations, and any other method is a single point on those of r²SCAN+rVV10. A film is a bulk cell, strained from its own composition's stress-free polar phase. The nearest checks against measurements follow, for r²SCAN+rVV10. The polarisation by the tetragonal route, against spontaneous ones inferred from Y-doped HfO2 films: 12% off on 3 values (mark 20%). This met our marks. That polarisation, against √3 times the remanent one of (111) HfO2 films with Ce, Y or Zr: 2.1 times as large on 5 values (mark 20%); the changes are 46% off; 2 of 2 go the right way. This missed our marks. A remanent value counts only the part of a film that is polar and switches."], "members": [{"member": "Hf0.5Zr0.5O2", "note": "Its own record lists a doubt. ", "r²SCAN+rVV10": 66.2, "r²SCAN": 73.1, "PBEsol": 66.4, "LDA": 66.1}, {"member": "HfO2", "note": "Its own record lists a doubt. The cell that is listed as the polar phase is strongly distorted, and lies 26% of the way to the tetragonal phase.", "r²SCAN": 73.6, "PBEsol": 72.1, "LDA": 71.7}, {"member": "ZrO2", "note": "No value, as the polar phase relaxed to a structure nearer to the tetragonal phase."}]}]}